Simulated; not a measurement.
{"formula": "BaRhIn4", "space_group": "Cmcm", "property": "electric field gradients and quadrupole couplings", "method": {"name": "r²SCAN", "program": "dft", "known_error": "In our tests on 74 crystals, 83 quadrupole couplings of various elements lay typically 10% from the measured ones, and within 25% four times in five, though small ones can be far off."}, "notes": ["The gradients are for atoms at rest. Vzz is the tensor's principal value of largest size. A coupling is the size of eQVzz/h, for the isotope's tabulated quadrupole moment Q (Stone, IAEA, INDC(NDS)-0833, 2021). A site's number counts its element's sites in the structure's order.", "Spin–orbit coupling is left out, which can move the gradients at and beside In. In our tests it moved some heavy elements' by next to nothing, and Bi's in Bi₂Se₃ by over half."], "caution": "Some of these results are doubtful; see the notes after them.", "values": {"sites": {"Ba": {"Vzz_1e21_V_per_m2": 6.25, "asymmetry": 0.49, "isotope": "137Ba", "quadrupole_coupling_size_MHz": 35.7, "highest_NQR_line_MHz": 18.5}, "Rh": {"Vzz_1e21_V_per_m2": 1.48, "asymmetry": 0.28}, "In1": {"Vzz_1e21_V_per_m2": -6.04, "asymmetry": 0.91, "Vzz_axis": "at 72° to its shortest bond (to In)", "isotope": "115In", "quadrupole_coupling_size_MHz": 113, "highest_NQR_line_MHz": 17.5}, "In2": {"Vzz_1e21_V_per_m2": -17.0, "asymmetry": 0.32, "Vzz_axis": "along b (towards a neighbouring Rh)", "isotope": "115In", "quadrupole_coupling_size_MHz": 317, "highest_NQR_line_MHz": 52.4}, "In3": {"Vzz_1e21_V_per_m2": 11.9, "asymmetry": 0.57, "Vzz_axis": "along b", "isotope": "115In", "quadrupole_coupling_size_MHz": 223, "highest_NQR_line_MHz": 36.2}}}, "structure": {"cell": {"a": 4.614, "b": 17.93, "c": 7.467}, "sites": [["Ba", "4c", 0, 0.3814, 0.25], ["Rh", "4c", 0, 0.7244, 0.25], ["In", "4a", 0, 0, 0], ["In", "4c", 0, 0.5772, 0.25], ["In", "8f", 0, 0.1918, 0.0526]], "relaxed_in": "r²SCAN", "starting_structure": "a calculated one from the Alexandria database"}, "ground_state": {"method": "r²SCAN", "program": "dft", "energy_above_hull_meV_per_atom": 50, "magnetic_order": "none"}, "notes_on_the_results": {"notes": ["At In1, a coarser mesh of k-points changes the gradient by 7%.", "By Löwdin's projections, In1's p orbital along the axis of Vzz holds 0.67 electrons, and the two across it 0.59 each on average; In2's p orbital along the axis of Vzz holds 0.71 electrons, and the two across it 0.55 each on average; In3's p orbital along the axis of Vzz holds 0.59 electrons, and the two across it 0.69 each on average. These counts move charge from anions to cations, so they compare only between sites with like neighbours, and to about 0.03 electron. In our tests an imbalance of under 0.2 electron followed the gradient poorly.", "At Ba and Rh, a coarser mesh of k-points may change the gradient by up to a quarter, or by 0.04 × 10²¹ V/m² where it is small.", "Where the asymmetry is near 1, Vzz's sign and axis say little.", "The remaining notes are on the crystal's structure and ground state.", "Another structure of this formula, one built by analogy with a form of BaIrIn₄, in space group Pmma, lies 32 meV per atom below the crystal."]}, "run_times": {"this_property": ["r²SCAN single point with electric field gradients, 2 runs (12 atoms): 10 s (360 k-points) and 20 s (756 k-points) on 16 vCPUs (AMD EPYC).", "r²SCAN single point (12 atoms, 360 k-points): 23 s on 16 vCPUs (AMD EPYC).", "Together these used 14 vCPU-minutes."]}}